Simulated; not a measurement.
{"formula": "TaNi4Pt", "space_group": "F-43m", "property": "electric field gradients and quadrupole couplings", "method": {"name": "r²SCAN", "program": "our DFT code", "known_error": "In our tests on 74 crystals, none a known magnet or with a U, 83 quadrupole couplings lay typically 10% from the measured ones, but small ones can be far off, and in four salts with nearly degenerate d orbitals Fe's Mössbauer splittings were mostly 1.6 to 3 times too large."}, "notes": ["The gradients are for atoms at rest. Vzz is the tensor's principal value of largest size. A coupling is the size of eQVzz/h, for the isotope's tabulated quadrupole moment Q (Stone, IAEA, INDC(NDS)-0833, 2021).", "Spin–orbit coupling is left out, which can move the gradients at and beside Ta and Pt. In our tests it moved some heavy elements' by next to nothing, and Bi's in Bi₂Se₃ by over half.", "The gradient at Ni is less sure than the known error says. In our repeats of gradients over 0.3 × 10²¹ V/m² that passed our other checks, our DFT code's and VASP's sizes differed by over a quarter at 17 of 48 sites of Ni and 12 of 44 of Ir, against 4% of all others.", "The gradients are those of the magnetic state, whose order, uneven filling of the orbitals or slight distortion can give a site a gradient or an asymmetry that the structure's symmetry forbids. Where it makes a site's atoms differ, the largest is given. An NQR line leaves out the hyperfine field of that order, which would split it."], "caution": "The crystal's structure or ground state is in some doubt; see the notes after the results.", "values": {"sites": {"Ta": {"Vzz_1e21_V_per_m2": 0.0}, "Ni": {"Vzz_1e21_V_per_m2": -0.45, "asymmetry": 0.0, "Vzz_axis": "along ⟨111⟩", "isotope": "61Ni", "quadrupole_coupling_size_MHz": 1.77, "highest_NQR_line_MHz": 0.883}, "Pt": {"Vzz_1e21_V_per_m2": 0.0}}}, "structure": {"cell": {"a": 6.621}, "sites": [["Ta", "4a", 0, 0, 0], ["Ni", "16e", 0.6248, 0.6248, 0.6248], ["Pt", "4c", 0.25, 0.25, 0.25]], "relaxed_in": "r²SCAN", "starting_structure": "a calculated one from the Alexandria database"}, "ground_state": {"method": "r²SCAN", "program": "our DFT code", "energy_above_hull_meV_per_atom": 0, "magnetic_order": "ferromagnetic", "kind_of_order_is_decided_in_this_method": false}, "notes_on_the_results": {"notes": ["Among the atoms of Ni, Vzz lies along 4 different directions.", "By Löwdin's projections, Ni's d orbitals hold 8.82 electrons, and dxy + dx²−y² − (dxz + dyz)/2 − dz² is +0.07, with z along the axis of Vzz. These counts move charge from anions to cations, so they compare only between sites with like neighbours, and to about 0.03 electron. A positive imbalance makes Vzz more positive, but uneven p orbitals, which aren't counted, often outweigh it.", "The remaining notes are on the crystal's structure and ground state.", "The magnetic order is undecided, since the lowest states are too close to rank with confidence. DFT often gives a metal weak moments that the real one lacks, so this one's may not be real."]}, "run_times": {"this_property": ["Our DFT code, r²SCAN single point with electric field gradients (6 atoms, 5,488 k-points, spin-polarised): 40 s on 16 vCPUs (AMD EPYC).", "Our DFT code, r²SCAN single point with electric field gradients (6 atoms, 14×14×14 k-mesh, spin-polarised): 69 s on 4 vCPUs (AMD EPYC).", "Our DFT code, r²SCAN single point (6 atoms, 12×12×12 k-mesh, spin-polarised): 68 s on 4 vCPUs (AMD EPYC).", "Together these used 20 vCPU-minutes."]}}